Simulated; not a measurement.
{"formula": "NaCaBe2(BO3)2F", "space_group": "Cc", "property": "surface energy and band edges", "of": {"face": "(0 1 0)", "termination": "Be2O (out of Be2B2O2), with F at 0.15 Å, O at 0.35 Å, O at 0.98 Å, B2O (out of Be2B2O2) at 1.27 Å and O at 2.41 Å beneath it as cut"}, "method": {"name": "r²SCAN on a slab, with HSE06 for the band edges that are marked so", "program": "dft", "known_error": "In our tests on ten faces, ionisation energies were on average 0.4 eV off in HSE06 and 0.8 in r²SCAN, and up to 1.1 and 1.7 too low (MgO), and seven faces' affinities 0.3 and 0.4 eV off on average, and up to 0.9 and 1.2; the surface energy is untested."}, "notes": ["The band edges are the crystal's own, and leave out the face's states in the gap.", "The cut isn't flat, but goes round some atoms.", "The cut breaks 9.2 Ca–O (2.37 to 2.89 Å), 6.1 Be–O (1.59 to 1.60 Å), 6.1 Na–O (2.45 to 3.08 Å) and 3.1 Na–F (2.40 Å) bonds per nm², for the two new faces together.", "The slab is bare and stoichiometric. A learned potential (PET-OMat) chose its cut and starting positions, from which r²SCAN relaxed it, with its middle held. A reconstruction may have been missed.", "The remaining notes are on the crystal's structure and ground state.", "The gap in r²SCAN is typically 20 to 30% too narrow, by our tests."], "values": {"surface_energy_J_per_m2": 1.1, "ionisation_energy_eV": 7.08, "electron_affinity_eV": 1.25, "ionisation_energy_hse06_eV": 7.94, "electron_affinity_hse06_eV": 0.92, "gap_at_face_eV": 4.45, "filled_surface_states_above_valence_top_eV": 1.12, "empty_surface_states_below_conduction_bottom_eV": 0.26, "tensile_surface_stress_averaged_over_directions_N_per_m": 0.8, "outer_atoms_move_out_from_slab_middle_A": {"O": -0.14, "Be": {"least": -0.3, "greatest": -0.1}}}, "structure": {"cell": {"a": 4.625, "b": 8.007, "c": 14.153, "beta": 89.69}, "sites": [["Na", "4a", 0, 0.005, 0], ["Ca", "4a", 0.0119, 0.01, 0.2511], ["Be", "4a", 0.0072, 0.3189, 0.1135], ["Be", "4a", 0.0354, 0.3399, 0.8892], ["B", "4a", 0.0266, 0.3188, 0.3625], ["B", "4a", 0.4896, 0.1529, 0.1399], ["O", "4a", 0.1464, 0.4749, 0.3672], ["O", "4a", 0.1956, 0.1797, 0.3771], ["O", "4a", 0.2407, 0.2035, 0.8386], ["O", "4a", 0.2811, 0.3303, 0.6271], ["O", "4a", 0.3101, 0.2829, 0.1664], ["O", "4a", 0.3665, -0.0032, 0.1314], ["F", "4a", 0.1085, 0.3078, 0.0018]], "relaxed_in": "r²SCAN", "starting_structure": "a measured one from the Crystallography Open Database", "slab": {"atoms": 130, "thickness_A": 20.0, "surface_cell": {"a": 4.62, "b": 14.15, "gamma": 90.3}}}, "ground_state": {"method": "r²SCAN", "program": "dft", "energy_above_hull_meV_per_atom": 13, "magnetic_order": "none"}, "run_times": {"this_property": ["The learned potential PET-OMat, first guess at the structure, which DFT may not use (26 atoms): 15 s on 4 vCPUs (AMD EPYC).", "The learned potential PET-OMat, screening and relaxations of candidate slabs, 3 runs: from 3.0 min (at most 128 atoms, 1 face) to 12 min (at most 128 atoms, 13 faces) on 16 vCPUs, summing to 19 min.", "r²SCAN single point, 5 runs (cell with vacuum): from 17 s (78 atoms, 3 k-points) to 56 s (78 atoms, 10 k-points) on 16 vCPUs, summing to 3.4 min.", "r²SCAN single point, 2 runs (26 atoms): 32 s (50 k-points) and 51 s (60 k-points) on 4 vCPUs (Intel Xeon).", "r²SCAN relaxation in a fixed cell, 2 runs (8 k-points, cell with vacuum): 60 s (78 atoms, 8 steps) and 2.1 min (130 atoms, 9 steps) on 16 vCPUs (Intel Xeon).", "r²SCAN single point with band energies (130 atoms, 10 k-points, bands at 22 k-points, cell with vacuum): 5.7 min on 16 vCPUs (Intel Xeon).", "r²SCAN single point with band energies (26 atoms, 30 k-points, bands at 1 k-point): 27 s on 4 vCPUs (Intel Xeon).", "HSE06 single point with band energies (26 atoms, 30 k-points, bands at 3 k-points): 29 s on 16 vCPUs (AMD EPYC).", "HSE06 single point (78 atoms, 3 k-points, cell with vacuum): 37 s on 16 vCPUs (AMD EPYC).", "Together these used 8.8 vCPU-hours.", "These runs were for 3 cuts of its faces together."]}}